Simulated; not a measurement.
{"material": "P6₃/mmc Co(0001) on Fm-3m Pd(111)", "family": "joints between two conductors", "design": {"substrate": "Pd", "film": "Co", "fit": 1}, "method": "One abrupt interface between two stoichiometric slabs in vacuum, at 0 K, with the film strained to the substrate. Indices are on the axes of each space group's standard setting. Each crystal was relaxed beforehand in r²SCAN+rVV10 in VASP. The learned potential PET-MAD ranked its faces and endings, and with D3 chose the arrangement, and but for magnetic metals and some other magnets set the film's thinning and inner displacements and each slab's far face, which DFT holds as they are. r²SCAN+rVV10 in our DFT code (PAW, 480 eV, dipole correction) relaxed up to 6 Å on each side of the interface, and the same atoms of each slab alone, for up to three pairs of endings. The values are those of the pair with the highest work of separation less the cost of its two cuts, which is the potential's less what the bare slabs gain in DFT.", "check_against_measurements": {"summary": "The works were compared with published values for 30 pairs. The 6 pairs of solid elements, whose values rest on estimated surface energies, were 0.27 J/m² off (root mean square), but the 24 of a metal on a carbide, nitride or boride, mostly measured as liquid drops and then raised by 28% (the median by which the solid metals' calculated surface energies exceed their liquids' measured surface tensions), were 1.3 J/m² too high on average, and their differences hardly beat predicting none (1.15 against 1.26 J/m²). The work functions of 41 faces, nearly all of elements, were 0.31 eV off, and 0.11 eV too low on average. Works between other compounds, and the distance, are unchecked. About a fifth of the library was added after this comparison: most of its magnets, ordered alloys and semimetals, every crystal of over 24 atoms, and those with Pr, Nd or a noble gas.", "properties": {"work of separation": {"bar": "missed, with an error in a change of 1.18 J/m², against a bar of 0.45 and 1.44 for predicting no change", "least_change_taken_as_resolved": "1.45 J/m²"}, "contact potential": {"bar": "missed, with an error in a change of 0.41 eV, against a bar of 0.30 and 0.82 for predicting no change", "least_change_taken_as_resolved": "0.45 eV"}}}, "warnings": ["Nothing tests how far the two crystals would react in time, or whether this interface could be grown. Other faces, endings or oxygen contents can give very different values."], "substrate": {"formula": "Pd", "space_group": "Fm-3m", "lattice_lengths_A": [3.897, 3.897, 3.897], "face": "(111)", "cells_in_the_ending": 1, "outer_planes_before_relaxing": "Pd, Pd at 2.3 Å", "bare_work_function_eV": 5.33}, "film": {"formula": "Co", "space_group": "P6_3/mmc", "lattice_lengths_A": [2.466, 2.466, 4.003], "face": "(0001)", "cells_in_the_ending": 1, "outer_planes_before_relaxing": "Co, Co at 2.0 Å", "note": "The lattice lengths are the unstrained crystal's, and the bare levels the strained film's.", "bare_work_function_eV": 5.27}, "fit": "4 cells of Co(0001) on 3 of Pd(111), with [2-1-10] along [1-21], in 19.7 Å² and 42 atoms; the film is strained by −3.2% and −3.2% in the plane and +3.6% along its normal", "values": {"work_of_separation_J_per_m2": 4.34, "shortest_distance_across_A": 2.41, "contact_potential_eV": -0.06}, "standard_errors": {}, "definitions": {"work_of_separation_J_per_m2": "The energy to part the interface into two relaxed slabs, with the film still strained.", "shortest_distance_across_A": "The shortest distance between an atom of the substrate and one of the film.", "contact_potential_eV": "The film's work function less the substrate's, on the bare faces that join."}, "search": ["the learned potential PET-MAD, with D3's dispersion, relaxed 32 placings, and has a work of separation of 4.25 J/m² for this one", "Co ends, before relaxing and in one cell of its face, in Co, Co at 2.0 Å", "the potential has no spin, and was given Ni in place of Co", "in the search, ferromagnetic Co kept its bulk's structure throughout"], "other_endings": [], "bonding": "shortest distance across 2.41 Å (Co–Pd, the film's atom first); contacts within 1.17 times their covalent radii and 0.7 Å of both atoms' shortest: Co–Pd 35.5 per nm² at 2.41–2.58 Å", "structure": {"cell_A": [[0.0, 4.773, 0.0], [-4.134, -2.387, 0.0], [0.0, 0.0, 38.4]], "symbols": "Pd Pd Pd Pd Pd Pd Pd Pd Pd Pd Pd Pd Pd Pd Pd Pd Pd Pd Co Co Co Co Co Co Co Co Co Co Co Co Co Co Co Co Co Co Co Co Co Co Co Co", "substrate_atoms": 18, "positions_from_the_learned_potential_A": [[-1.38, 0.8, 7.3], [-2.75, 1.59, 9.55], [0.0, 4.77, 11.78], [-1.39, 0.79, 14.01], [-2.77, 1.6, 16.25], [-2.78, -0.01, 18.4], [-2.75, 3.18, 7.3], [-4.13, -0.8, 9.55], [-1.38, 2.39, 11.78], [-2.76, -1.59, 14.01], [-0.03, 1.58, 16.25], [-0.02, -0.0, 18.54], [-4.13, 0.8, 7.3], [-1.38, 3.97, 9.55], [-2.76, -0.0, 11.78], [-0.01, 3.18, 14.01], [-1.38, 3.97, 16.25], [-1.4, 2.38, 18.54], [-3.47, -1.19, 31.1], [-2.79, 2.39, 29.03], [-3.47, -1.19, 26.96], [-2.79, 2.39, 24.88], [-3.47, -1.19, 22.81], [-2.79, 2.39, 20.74], [-3.47, 1.2, 31.1], [-2.79, 0.01, 29.03], [-3.47, 1.2, 26.96], [-2.79, 0.01, 24.88], [-3.47, 1.2, 22.81], [-2.79, 0.01, 20.74], [-1.41, 0.01, 31.1], [-0.72, 3.59, 29.03], [-1.41, 0.01, 26.96], [-0.72, 3.59, 24.88], [-1.41, 0.01, 22.81], [-0.72, 3.59, 20.74], [-1.41, 2.39, 31.1], [-0.72, 1.2, 29.03], [-1.41, 2.39, 26.96], [-0.72, 1.2, 24.88], [-1.41, 2.39, 22.81], [-0.72, 1.2, 20.74]], "relaxed_positions_A": [[-1.38, 0.8, 7.3], [-2.75, 1.59, 9.55], [0.0, 4.77, 11.78], [-1.38, 0.8, 14.02], [-2.77, 1.59, 16.27], [-2.78, 0.01, 18.57], [-2.75, 3.18, 7.3], [-4.13, -0.8, 9.55], [-1.38, 2.39, 11.78], [-2.76, -1.59, 14.02], [-0.0, 1.6, 16.27], [-0.02, 0.01, 18.53], [-4.13, 0.8, 7.3], [-1.38, 3.97, 9.55], [-2.76, 0.0, 11.78], [-0.01, 3.19, 14.02], [-1.39, 3.99, 16.27], [-1.4, 2.4, 18.53], [-3.46, -1.17, 31.05], [-2.77, 2.41, 28.98], [-3.46, -1.17, 26.9], [-2.77, 2.4, 24.88], [-3.47, -1.19, 22.84], [-2.77, 2.4, 20.69], [-3.46, 1.22, 31.05], [-2.77, 0.02, 28.98], [-3.46, 1.22, 26.9], [-2.77, 0.02, 24.87], [-3.47, 1.22, 22.84], [-2.77, 0.01, 20.98], [-1.39, 0.02, 31.05], [-0.7, 3.6, 28.98], [-1.39, 0.02, 26.9], [-0.71, 3.59, 24.88], [-1.38, 0.02, 22.84], [-0.7, 3.59, 20.7], [-1.39, 2.41, 31.05], [-0.7, 1.22, 28.98], [-1.39, 2.41, 26.9], [-0.71, 1.21, 24.88], [-1.39, 2.4, 22.77], [-0.71, 1.2, 20.69]], "largest_force_eV_per_A": 0.068}, "run_times": ["structure search with the learned potential PET-MAD and D3 (42 atoms): 52 s on 16 vCPUs (AMD EPYC).", "r²SCAN+rVV10 relaxation of a slab in our DFT code, 3 runs (18 to 42 atoms): 22 to 906 s each on 16 vCPUs (Intel Xeon).", "r²SCAN+rVV10 single point of a slab in our DFT code, 3 runs (18 to 42 atoms): 58 to 838 s each on 16 vCPUs (Intel Xeon)."]}